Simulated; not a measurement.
{"formula": "Fe2Co3Pt2", "space_group": "C2/m", "property": "magnetic ground state among collinear orders", "method": {"name": "r²SCAN", "program": "dft", "known_error": "On metals of V to Ni other than oxides and halides in our tests, it told rightly whether a magnet has a net moment or is an antiferromagnet in 82 of 96, made strong magnets' net moments 14% too large on average, and gave moments to 13 of 22 that have no magnetic order. Its competing phases and elements may have used any of our builds. Put on one zero, their energies agreed within 0.13 meV per atom in nine of ten, but about one magnetic run in fifty ended in another state."}, "notes": ["The moments are spins alone, and a site's is that within a sphere whose radius is about 0.4 of its atom's shortest bond.", "A label such as Co1 counts that element's sites, in the structure's order.", "The values with spin–orbit coupling rest on a further run, with no atom moved and the spins started along c. All the others leave it out.", "Moments that are too large can reverse the polarisation's sign, as they do in iron.", "r²SCAN puts the magnetic metals Cr, Fe and Co too low in energy beside many of their compounds, so one that has been made can seem unstable, most of all where that element is among its competing phases.", "In our tests r²SCAN made most magnetic metals' net moments too large, a few by over half. A weak moment can be several times too large, and even a large one may not be real."], "caution": "Some of these results are doubtful; see the notes after them.", "structure": {"cell": {"a": 8.763, "b": 3.44, "c": 5.999, "beta": 98.63}, "sites": [["Fe", "4i", 0.1331, 0, 0.4322], ["Co", "2a", 0, 0, 0], ["Co", "4i", 0.4347, 0, 0.2791], ["Pt", "4i", 0.285, 0, 0.8414]], "relaxed_in": "r²SCAN", "starting_structure": "a calculated one from the Alexandria database"}, "values": {"magnetic_order": "ferromagnetic", "kind_of_order_is_decided_in_this_method": true, "net_moment_μB_per_formula_unit": 12.41, "magnetisation_T": 1.62, "site_moments_μB": {"Fe": 3.13, "Co1": 2.07, "Co2": 2.02, "Pt": 0.34}, "spin_polarisation_at_fermi_level_percent": -51, "with_spin_orbit": {"sizes_of_spin_moments_μB": {"Fe": 3.12, "Co": 2.02, "Pt": 0.34}, "net_spin_moment_μB_per_formula_unit": 12.35}, "without_it_on_the_same_k_points": {"sizes_of_spin_moments_μB": {"Fe": 3.12, "Co": 2.03, "Pt": 0.34}, "net_spin_moment_μB_per_formula_unit": 12.38}, "list_of_orders": [{"order": "parallel spins", "energy_meV_per_magnetic_atom": 0}, {"order": "spins opposed in none of the Co2–Fe pairs at 2.52 Å, none of the Co1–Co2 pairs at 2.53 Å, none of the Co2–Fe pairs at 2.57 Å and all of the Fe–Fe pairs at 2.71 Å", "energy_meV_per_magnetic_atom": 76}, {"order": "spins opposed in none of the Co2–Fe pairs at 2.52 Å, half of the Co1–Co2 pairs at 2.53 Å, none of the Co2–Fe pairs at 2.57 Å and none of the Fe–Fe pairs at 2.71 Å", "energy_meV_per_magnetic_atom": 88}, {"order": "spins opposed in all of the Co2–Fe pairs at 2.52 Å, none of the Co1–Co2 pairs at 2.53 Å, none of the Co2–Fe pairs at 2.57 Å and all of the Fe–Fe pairs at 2.71 Å", "energy_meV_per_magnetic_atom": 251}, {"order": "Co opposed to Fe (spins opposed in all of the Co2–Fe pairs at 2.52 Å, none of the Co1–Co2 pairs at 2.53 Å, all of the Co2–Fe pairs at 2.57 Å and none of the Fe–Fe pairs at 2.71 Å)", "energy_meV_per_magnetic_atom": 346}]}, "ground_state": {"method": "r²SCAN", "program": "dft", "energy_above_hull_meV_per_atom": 109}, "notes_on_the_results": {"notes": ["By their coarse meshes of k-points, the list's energies can be several meV off.", "The polarisation is averaged over about 0.1 eV, and is negative since it favours the minority spin.", "This is the lowest state found from 36 collinear starts. The list's distances and energies, per Fe or Co atom, are from rougher runs with fewer k-points, on the structure relaxed from parallel spins. With the two compared states relaxed and with the full k-points, the best other state (spins opposed in none of the Co2–Fe pairs at 2.52 Å, half of Co1–Co2 at 2.53 Å, none of Co2–Fe at 2.57 Å and none of Fe–Fe at 2.71 Å) lies 64 meV per Fe or Co atom higher. The list leaves out further states, from +129 up.", "The best other state, which lay at +88 meV per Fe or Co atom in the rougher runs, has relaxed into a structure that differs from the ground state's by a strain of up to 4.6% and shifts of up to 0.08 Å. A start with parallel spins that is relaxed from there reaches no clearly lower form."]}}